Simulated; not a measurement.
{"formula": "Bi2FeF8", "space_group": "C2/m", "property": "dielectric response", "method": {"name": "r²SCAN+U (U = 2.5 eV on Fe) finite displacements for the vibrations and the Born charges, by forces and Berry phases, and HSE06 perturbation theory for the electronic permittivity, at 0 K, in its magnetic order", "program": "dft", "known_error": "In our tests of this method on magnetic insulators in which HSE06 gave a value, most of them with a U, the electronic permittivity was typically 5% from the measured one (12 crystals, whose mean errors reached 10%), and the static one typically 7% (15, many measured at room temperature, whose mean errors reached 21%)."}, "notes": ["Perturbation theory here doesn't take r²SCAN with spin, so the electronic permittivity is HSE06's, on the same structure.", "The indices and the reflectance, at normal incidence, hold well below the gap and above the vibrations, and the polarisability is by Clausius and Mossotti's relation. A single permittivity is a mean over directions, and the single index and the reflectance follow from the mean electronic permittivity. The principal indices are listed lowest first, and the birefringence is their spread.", "Tensors have x along a and y in the plane of a and b, and a Born tensor is that of the atom at its site's listed position, with a row for each direction of the field. An element's sites are numbered in the structure's order.", "The listed frequencies are harmonic, at Γ and transverse, with each degenerate set given once. Stability away from Γ wasn't calculated.", "The values leave out spin–orbit coupling.", "The remaining notes are on the crystal's structure and ground state.", "In our tests on five chlorides and bromides, the gap in r²SCAN with a U was up to 1.5 eV too narrow. We have tested no fluoride, whose gap may be several eV too narrow.", "With spin–orbit coupling a gap in r²SCAN+U is usually too narrow, so it needn't be nearer the real one than the gap without.", "r²SCAN+U can choose the wrong magnetic order, or give one to a crystal that really has none."], "structure": {"cell": {"a": 9.916, "b": 7.324, "c": 4.689, "beta": 109.29}, "sites": [["Bi", "4i", 0.3233, 0, 0.6447], ["Fe", "2a", 0, 0, 0], ["F", "4i", 0.1291, 0, 0.7529], ["F", "4i", 0.411, 0, 0.1625], ["F", "8j", 0.1485, 0.1898, 0.2637]], "relaxed_in": "r²SCAN+U (U = 2.5 eV on Fe)", "starting_structure": "a guess, made by putting other elements into another crystal's structure, and relaxing or resizing it with learned potentials"}, "values": {"static_permittivity": 18.3, "electronic_permittivity": 2.85, "ionic_permittivity": 15.5, "refractive_index": 1.69, "principal_refractive_indices": [1.669, 1.695, 1.698], "birefringence": 0.029, "reflectance_below_the_gap": 0.065, "electronic_polarisability_Å3_per_formula_unit": 14.6, "static_permittivity_tensor": [[12.1, 0, 3.8], [0, 23.2, 0], [3.8, 0, 19.6]], "electronic_permittivity_tensor": [[2.83, 0, 0.05], [0, 2.87, 0], [0.05, 0, 2.84]], "born_charges_e": [{"site": "Bi", "mean": 4.43, "tensor": [[4.2, 0, 0.33], [0, 4.73, 0], [0.23, 0, 4.36]]}, {"site": "Fe", "mean": 2.56, "tensor": [[3.05, 0, -0.19], [0, 2.15, 0], [0.12, 0, 2.48]]}, {"site": "F1", "mean": -1.3, "tensor": [[-2.39, 0, 0.58], [0, -0.6, 0], [0.61, 0, -0.9]]}, {"site": "F2", "mean": -1.52, "tensor": [[-1.63, 0, -0.09], [0, -0.51, 0], [0.03, 0, -2.44]]}, {"site": "F3", "mean": -1.44, "tensor": [[-0.85, 0.04, -0.37], [0.07, -2.35, -0.06], [-0.47, 0.06, -1.13]]}], "infrared_active_frequencies_cm-1": [101, 102, 130, 143, 148, 174, 190, 201, 220, 237, 255, 304, 315, 416, 487], "permittivity_that_each_adds": [1.39, 1.14, 4.66, 4.06, 0.0, 2.19, 0.01, 0.8, 0.19, 0.03, 0.01, 0.07, 0.53, 0.1, 0.29], "other_optical_frequencies_cm-1": [79, 106, 106, 112, 126, 133, 194, 195, 224, 244, 253, 292, 325, 394, 521], "highest_polar_longitudinal_frequency_cm-1": 583}, "ground_state": {"method": "r²SCAN+U", "program": "dft", "energy_above_hull_meV_per_atom": 24, "magnetic_order": "antiferromagnetic"}, "notes_on_the_results": {"notes": ["Of the 15.5 that the ions add to the mean permittivity, 4.66 comes from the vibration at 130 cm⁻¹ (kinetic energy 85% F and 15% Bi), 4.06 from that at 143 cm⁻¹ (72% F and 21% Bi) and 2.19 from that at 174 cm⁻¹ (78% F and 12% Bi). The lowest vibration that adds 0.1 or more is at 101 cm⁻¹ (74% F, 13% Fe and 13% Bi), and adds 1.39. The polar vibrations' mean frequency, weighted by what each adds and taken over inverse squares, is 137 cm⁻¹.", "The lowest optical vibration's kinetic energy is 88% Bi and 12% F, and the highest one's 98% F.", "The structure's symmetry forbids piezoelectricity.", "For comparison, the crystal was relaxed again and calculated wholly in PBEsol, with a U of 3.5 eV on Fe. Its volume there is 0.6% smaller. Its gap on the k-mesh is then 2.50 eV. That gives a mean electronic permittivity of 3.23 and a static one of 20.3, with the lowest vibration at 74 cm⁻¹. That relaxation, and any run in PBEsol with phonons or Berry phases, count in this record's times, but not in its values."]}, "run_times": {"this_property": ["r²SCAN+U finite-difference Γ-point phonons with their ground state (22 atoms, 48 k-points, spin-polarised): 7.2 min on 16 vCPUs (Intel Xeon).", "r²SCAN+U single point with Berry-phase polarisation, 21 runs (22 atoms, 75 k-points, spin-polarised): 17 to 83 s each on 16 vCPUs (Intel Xeon), summing to 16 min.", "HSE06 single point (22 atoms, 16 k-points, spin-polarised): 3.6 min on 16 vCPUs (Intel Xeon).", "HSE06 DFPT permittivity and Born charges with their ground state (22 atoms, 16 k-points, further k-points of its own for the field's response, spin-polarised): 4.3 min on 32 vCPUs (Intel Xeon).", "PBEsol+U single point, 4 runs (22 atoms, spin-polarised): from 8 s (18 k-points, light settings) to 18 s (30 k-points) on 4 vCPUs (AMD EPYC), summing to 50 s.", "PBEsol+U single point (22 atoms, 128 k-points, spin-polarised): 20 s on 16 vCPUs (AMD EPYC).", "PBEsol+U search for the lowest filling of the orbitals, 2 runs (22 atoms, 9 k-points, spin-polarised, light settings): 7 to 24 s each on 4 vCPUs (AMD EPYC).", "PBEsol+U relaxation (22 atoms, 30 k-points, spin-polarised, 7 steps): 15 s on 16 vCPUs (AMD EPYC).", "PBEsol+U single point with band energies, 2 runs (22 atoms, 128 k-points, spin-polarised): 10 s (bands at 21 k-points) and 28 s (bands at 77 k-points) on 16 vCPUs (AMD EPYC).", "PBEsol+U DFPT Γ-point phonons, permittivity and Born charges with their ground state (22 atoms, 48 k-points, further k-points of its own for the field's response, spin-polarised): 2.3 min on 16 vCPUs (AMD EPYC).", "Together these used 10 vCPU-hours."]}}